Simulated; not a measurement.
{"formula": "Cs3TlO2", "space_group": "Pmmn", "property": "band gap", "method": {"name": "HSE06, without phonons or spin–orbit coupling, but for the values that name the coupling", "program": "dft", "known_error": "In our tests on 150 semiconductors to which it gave 1 to 4 eV, HSE06 missed the measured gap by 0.3 eV on average, and was up to about 1 eV too narrow in ionic ones."}, "notes": ["HSE06's band edges were sought on its k-mesh, at points where the ground state's bands lie at or near their edges, and where its own levels pointed to a narrower gap. So a place that symmetry doesn't fix is usually taken from those bands, and is only rough.", "The change that spin–orbit coupling makes to the gap is from HSE06 made self-consistent with it.", "Coordinates of k are in the reciprocal axes of the conventional cell."], "structure": {"origin_choice": 2, "cell": {"a": 4.216, "b": 12.99, "c": 6.752}, "sites": [["Cs", "2a", 0.25, 0.25, 0.1143], ["Cs", "4e", 0.25, 0.5019, 0.7537], ["Tl", "2b", 0.25, 0.75, 0.3314], ["O", "4e", 0.25, 0.6254, 0.1072]], "relaxed_in": "r²SCAN+rVV10", "starting_structure": "a calculated one from the Alexandria database"}, "values": {"band_gap_eV": 1.58, "gap_type": "direct", "valence_top_at": "near k = (0.47, 0.08, 0)", "conduction_bottom_at": "near k = (0.47, 0.08, 0)", "least_direct_gap_eV": 1.58, "band_gap_with_spin_orbit_eV": 1.6, "least_direct_gap_with_spin_orbit_eV": 1.6}, "ground_state": {"method": "r²SCAN+rVV10", "program": "dft", "energy_above_hull_meV_per_atom": 0, "band_gap_eV": 1.07, "band_gap_with_spin_orbit_eV": 1.08, "magnetic_order": "none"}, "notes_on_the_results": {"notes": ["The conduction bands are as low at the zone-boundary point k = (0.5, 0.5, 0), to within 0.01 eV.", "The remaining notes are on the crystal's structure and ground state.", "The crystal's relaxation began in space group P-1 with 12 atoms in the primitive cell, and ended within 0.03 Å of the higher symmetry of space group Pmmn.", "An estimate puts this formula's other structure higher. It rests on a stored DFT result in the DFT code's r²SCAN, shifted by a fit to the scale of the DFT code's r²SCAN+rVV10. Only the shift depends on a structure that a learned potential relaxed."]}, "run_times": {"this_property": ["HSE06 single point with band energies (12 atoms, 48 k-points, bands at 4 k-points): 49 s on 32 vCPUs (Intel Xeon).", "HSE06 single point with band energies (12 atoms, 12 k-points, bands at 3 k-points): 15 s on 16 vCPUs (AMD EPYC).", "HSE06+SOC single point with band energies (12 atoms, 12 k-points, bands at 3 k-points): 74 s on 16 vCPUs (AMD EPYC).", "Together these used 50 vCPU-minutes."]}}